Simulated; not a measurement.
{"formula": "CsBe2MoF8", "space_group": "R-3", "property": "relaxed structure and formation energy", "method": {"name": "r²SCAN+U (U = 2.7 eV on Mo)", "program": "dft", "known_error": "On oxides and halides with a U in our tests, it missed measured formation enthalpies by 0.03 eV per atom and volumes by 1% on average. Its competing phases and elements may have used any of our builds. Put on one zero, their energies agreed within 0.13 meV per atom in nine of ten, but about one magnetic run in fifty ended in another state."}, "notes": ["A learned potential took the relaxation's first steps, and DFT finished it. No distortion of lower symmetry was looked for, except any that an order of spins or orbitals brings, so the crystal may be unstable against one.", "The hull is built from a list of measured and predicted phases of these elements, in the same method. Most of those were relaxed by a learned potential and then loosely by DFT, which in a few left the potential's cell as it was.", "The energies of the metals with a U, and of O₂, F₂ and Cl₂, each have a shift that is fitted to measured formation enthalpies.", "In our tests on fluorides of Cr and Co, the method favoured the metal's higher valence by about 0.2 eV per metal atom, which bears on the energy above the hull.", "A label such as F1 counts that element's sites, in the structure's order.", "The formation energy is relative to bcc Cs, hcp Be, Mo's fitted energy and F₂'s fitted energy.", "Our list of phases has no other structure of this formula, so none was compared.", "The gap in r²SCAN+U may be too narrow, but a U on Mo or W can also open a gap in a crystal that is really a metal.", "r²SCAN+U can choose the wrong magnetic order, or give one to a crystal that really has none."], "caution": "Some of these results are doubtful; see the notes after them.", "values": {"formation_energy_eV_per_atom": -3.233, "energy_above_hull_meV_per_atom": 3, "band_gap_eV": 5.19, "gap_is_direct": false, "least_direct_gap_eV": 5.34, "density_g_per_cm3": 3.59, "volume_Å3_per_atom": 15.38, "magnetic_order": "ferromagnetic", "kind_of_order_is_decided_in_this_method": false, "net_moment_μB_per_formula_unit": 3.0, "dimensions_of_bonding": 3, "is_polar": false, "nearest_neighbours_Å": {"Be–F": 1.48, "Mo–F": 2.07, "Cs–F": 3.05}, "neighbours": {"Cs": "12 F (6 at 3.05 and 6 at 3.62 Å)", "Be": "4 F (1 at 1.48 and 3 at 1.58 Å) [BeF₄ tetrahedron]", "Mo": "6 F at 2.07 Å [MoF₆ octahedron]", "F1": "1 Be at 1.48 Å and 3 Cs at 3.05 Å", "F2": "1 Be at 1.58 Å, 1 Mo at 2.07 Å and 1 Cs at 3.62 Å"}, "shortest_distances_of_other_pairs_Å": {"Be–Mo": 3.38, "Cs–Be": 3.82}, "lowest_mixture_of_other_formulas": [{"formula": "CsBe2F5", "space_group": "P4_132", "share_of_atoms": 0.667, "formation_energy_eV_per_atom": -3.457, "structure_is_from": "the Materials Project"}, {"formula": "MoF3", "space_group": "R-3c", "share_of_atoms": 0.333, "formation_energy_eV_per_atom": -2.795, "structure_is_from": "the Materials Project"}], "energy_above_that_mixture_meV_per_atom": 3}, "structure": {"cell": {"a": 4.957, "c": 26.008}, "sites": [["Cs", "3a", 0, 0, 0], ["Be", "6c", 0, 0, 0.2361], ["Mo", "3b", 0, 0, 0.5], ["F", "6c", 0, 0, 0.2931], ["F", "18f", 0.0255, 0.3851, 0.8805]], "relaxed_in": "r²SCAN+U (U = 2.7 eV on Mo)", "before_relaxation": {"source": "a calculated one from the Alexandria database", "space_group": "R-3", "cell": {"a": 5.092, "c": 26.097}, "sites": [["Cs", "3a", 0, 0, 0], ["Be", "6c", 0, 0, 0.2369], ["Mo", "3b", 0, 0, 0.5], ["F", "6c", 0, 0, 0.2942], ["F", "18f", 0.026, 0.3957, 0.8812]]}}, "notes_on_the_results": {"notes": ["The lowest orders that were compared lie within 1 meV per magnetic atom of each other, so in this method the crystal would order only below about 10 K, if at all, unless other pairs of spins couple more strongly.", "Through its 4 F, Be shares corners with 3 Mo. Through its 6 F, Mo shares corners with 6 Be. That count leaves out Cs.", "The magnetic order is undecided, since the lowest states are too close to rank with confidence.", "Occupations of the d shells' natural orbitals, out of 1 for each spin, with U = 2.7 eV on Mo: Mo, majority 0.98 × 3, 0.22 × 2 and minority 0.19 × 2, 0.09, 0.08 × 2.", "The band gap runs from the top of the valence bands at the zone-boundary point k = (0, 0, 1.5) in the majority spin to the bottom of the conduction bands at the zone-boundary point k = (0, 0.5, 1) in the other. The least direct gap within one spin lies at a point near k = (0.36, −0.18, 1.27). Here k is in the reciprocal axes of the conventional cell."]}, "run_times": {"relaxation_and_ground_state": ["The learned potential PET-MAD, first guess at the structure, which DFT may not use (12 atoms): 15 s on 4 vCPUs (AMD EPYC).", "r²SCAN+U single point, 5 runs (spin-polarised): from 9 s (12 atoms, 50 k-points) to 22 s (24 atoms, 16 k-points, light settings) on 4 vCPUs, summing to 82 s.", "r²SCAN+U single point, 2 runs (spin-polarised): 6 s (12 atoms, 256 k-points) and 7 s (24 atoms, 128 k-points) on 16 vCPUs (AMD EPYC).", "r²SCAN+U relaxation (12 atoms, 50 k-points, spin-polarised, 6 steps): 5 s on 16 vCPUs (AMD EPYC).", "r²SCAN+U single point (12 atoms, 32 k-points, light settings): 10 s on 4 vCPUs (Intel Xeon).", "r²SCAN+U single point with band energies, 3 runs (12 atoms, 256 k-points, spin-polarised): from 8 s (bands at 19 k-points) to 15 s (bands at 79 k-points) on 16 vCPUs, summing to 35 s.", "Together these used 21 vCPU-minutes."]}}